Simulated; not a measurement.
{"formula": "BaSr3Sb2O", "space_group": "I4mm", "property": "infrared spectrum", "method": {"name": "r²SCAN+rVV10, from the harmonic vibrations at Γ and the Born charges, with the response to a field in r²SCAN", "program": "dft", "known_error": "In our tests of r²SCAN on 200 measured infrared and Raman lines of 41 crystals, half of the frequencies were within 1.6% and nine in ten within 7%, soft ones worst, but no intensity was compared with a measurement."}, "notes": ["By symmetry, the optical modes are B1, seen in Raman spectra alone; and 5A1 + 6E, seen in both Raman and infrared spectra.", "Only a few kinds of bond are examined in naming a mode's motion, so it may also stretch others.", "The lines are at their harmonic, transverse frequencies. Stability away from Γ wasn't calculated. Intensities are areas, averaged over directions and for a mole of the formula as it's written. A relative one has the largest as 100, and is null where symmetry forbids the line. Brackets give the direction of the field that is absorbed. Only the main shares of the kinetic energy are given.", "The values leave out spin–orbit coupling.", "The remaining notes are on the crystal's structure and ground state.", "Without spin–orbit coupling, a narrow gap in r²SCAN+rVV10 of a compound of Sb, Te, Hg or Tl can be too wide as well as too narrow.", "With spin–orbit coupling a gap in r²SCAN+rVV10 is usually too narrow, so it needn't be nearer the real one than the gap without."], "structure": {"cell": {"a": 5, "c": 17.686}, "sites": [["Ba", "2a", 0, 0, 0], ["Sr", "2a", 0, 0, 0.3366], ["Sr", "4b", 0, 0.5, 0.1767], ["Sb", "2a", 0, 0, 0.5397], ["Sb", "2a", 0, 0, 0.8085], ["O", "2a", 0, 0, 0.1905]], "relaxed_in": "r²SCAN+rVV10", "starting_structure": "a calculated one, made by putting other elements into a structure from the Materials Project or the Crystallography Open Database and relaxing it with the learned potential PET-OMat"}, "values": {"infrared_active_lines": 11, "strongest_line_cm-1": 281, "its_intensity_km_per_mol": 1370, "total_intensity_km_per_mol": 2928, "highest_polar_longitudinal_frequency_cm-1": 320, "lines": [{"frequency_cm-1": 61, "symmetry": "E (⊥ c)", "relative_intensity": 0, "raman_active": true, "kinetic_energy": "Ba 45%, Sb 40%"}, {"frequency_cm-1": 87, "symmetry": "E (⊥ c)", "relative_intensity": 8, "raman_active": true, "kinetic_energy": "Sr 71%, Sb 18%"}, {"frequency_cm-1": 87, "symmetry": "A1 (∥ c)", "relative_intensity": 7, "raman_active": true, "kinetic_energy": "Ba 68%"}, {"frequency_cm-1": 95, "symmetry": "B1", "relative_intensity": null, "raman_active": true, "kinetic_energy": "Sr 100%"}, {"frequency_cm-1": 99, "symmetry": "E (⊥ c)", "relative_intensity": 11, "raman_active": true, "kinetic_energy": "Sb 54%, Sr 36%"}, {"frequency_cm-1": 103, "symmetry": "E (⊥ c)", "relative_intensity": 27, "raman_active": true, "kinetic_energy": "Sb 50%, Sr 36%"}, {"frequency_cm-1": 104, "symmetry": "A1 (∥ c)", "relative_intensity": 9, "raman_active": true, "kinetic_energy": "Sb 56%, Sr 43%"}, {"frequency_cm-1": 126, "symmetry": "A1 (∥ c)", "relative_intensity": 11, "raman_active": true, "kinetic_energy": "Sb 83%"}, {"frequency_cm-1": 139, "symmetry": "A1 (∥ c)", "relative_intensity": 0, "raman_active": true, "kinetic_energy": "Sr 81%"}, {"frequency_cm-1": 158, "symmetry": "E (⊥ c)", "relative_intensity": 6, "raman_active": true, "kinetic_energy": "Sr 97%"}, {"frequency_cm-1": 250, "symmetry": "A1 (∥ c)", "relative_intensity": 34, "raman_active": true, "kinetic_energy": "O 81%", "motion": "stretches Sr–O"}, {"frequency_cm-1": 281, "symmetry": "E (⊥ c)", "relative_intensity": 100, "raman_active": true, "kinetic_energy": "O 94%", "motion": "stretches Sr–O"}]}, "ground_state": {"method": "r²SCAN+rVV10", "program": "dft", "energy_above_hull_meV_per_atom": 0, "magnetic_order": "none"}, "notes_on_the_results": {"notes": ["The Born charges, as means over directions and each element's atoms, are 2.42 for Ba, 2.36 for Sr, −3.20 for Sb and −3.09 for O."]}, "run_times": {"this_property": ["r²SCAN+rVV10 finite-difference Γ-point phonons with their ground state (7 atoms, 100 k-points): 40 s on 16 vCPUs (AMD EPYC).", "r²SCAN DFPT permittivity and Born charges with their ground state (7 atoms, 100 k-points, further k-points of its own for the field's response): 35 s on 16 vCPUs (AMD EPYC).", "Together these used 20 vCPU-minutes."]}}